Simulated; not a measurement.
{"film": "hydrogenated amorphous silicon nitride (SiN:H) with 20% H", "gas": "HF", "method": "Plane-wave PAW DFT in VASP 6.6.1, at Γ, in fixed periodic cells with one neutral molecule or atom of the gas. The learned potential PET-MAD-S 1.6, with D3, proposed the sites and paths, and chose the optimiser's steps. Any structure here was then relaxed on r²SCAN+rVV10's own forces, with a cutoff of 400 eV and VASP's standard PAW datasets for most non-metals. Those settings also gave the vibrations, and leave multiple bonds such as N₂'s about 1% too long. Energies are single points at those structures, with more accurate datasets and a cutoff of 600 eV, in r²SCAN+rVV10, rev-vdW-DF2, PBE0-D3(BJ) and r²SCAN. The last lacks long-range dispersion, and any of them may prefer another site or path than the first's. Spin is assumed to be absent. Energies have no zero-point or thermal term, unless they say so.", "cells": "The film is modelled by 5 periodic cells, with no surface, which were chosen from 12 for a low energy and a wide gap. Each was built from chosen groups, with no dangling bond, by Wooten, Winer and Weaire's bond switching on our own rough springs, at a chosen 2.5 g/cm³, so its chemistry is assumed, and a deposited film has more defects. The learned potential PET-MAD-S 1.6 then relaxed each, with or without a brief anneal, and kept whichever of 40 or more local disturbances lowered it, and r²SCAN+rVV10 relaxed it to zero stress. Relaxing them left one twofold N, in the fourth. This case tried 5 of them, with their atoms relaxed again in VASP.", "check_against_measurements": "This case has no verdict of its own. r²SCAN+rVV10's medians, with zero-point energy, were compared with measurements by marks that were set beforehand. For He, Ne, H₂, O₂, Ar and N₂ in plain, melt-quenched amorphous SiO₂ they're 0.07 eV from silica glass's heats of solution on average, and five bind too strongly. That passes the mark of 0.1 eV, but is 64% of their mean size, so it shows little more than that they're small. SiO₂ of ordinary density that was built by bond switching does the same.", "known_errors": "These are in r²SCAN+rVV10, with percentages of the values' mean size. A case's cells scatter by 0.12 eV (33%) on average, as a standard deviation, so a median of five is itself rough. In cells of 22 films, nearly all of light elements, eight k-points, relaxing at the final settings, or single points in a second code (our DFT code) each moved the value by at most 0.006 eV (under 2%) on average, as did eight copies of the cell with one molecule, in the learned potential. A harder search from another seed found a site more than 0.05 eV lower in 1 of 30 cells, by 0.38 eV (57% of that one).", "film_alone": {"atoms_in_a_cell": {"Si": 44, "N": 62, "H": 26}, "density_g_per_cm3": 2.52, "median_gap_at_Γ_eV": {"r²SCAN+rVV10": 4.0, "rev-vdW-DF2": 3.49, "PBE0-D3(BJ)": 5.73, "r²SCAN": 4.16}}, "definitions": "A cell's energy of solution is that of moving one molecule or atom from the vacuum to the lowest site found in that cell, and is negative where it binds. The gas has to stay whole, with no new covalent bond, though it may bind to a metal's ion, and H₂O, NH₃, HF and H₂ to any cation. The potential relaxed it from dozens of starts in each cell, and r²SCAN+rVV10 from the lowest few of those. A real film also has rare sites that cells so small lack, which could hold the first of a gas more tightly. The gas's vibrations are harmonic, with the film held. One whose force constant is negative or under 0.05 eV/Å² is listed as soft, and is raised to that wherever it's used. The film's strain energy is that of its atoms as they stand, with the gas taken away, minus the relaxed film's. Two of the film's atoms count as bonded up to 0.33 Å beyond their covalent radii's sum, but not a metal to a metal, Si or Ge, nor two cations that only share an edge. A bond is listed as broken or made only if their distance also changes by more than 0.5 Å.", "cells_with_a_value": 5, "doubts": ["Some of these results are doubtful; see the notes after them."], "free_gas_in_r²SCAN+rVV10": {"bonds_Å": [0.929], "wavenumbers_per_cm": [4100]}, "median_energy_of_solution_eV": {"r²SCAN+rVV10": -0.79, "rev-vdW-DF2": -0.71, "PBE0-D3(BJ)": -0.69, "r²SCAN": -0.62}, "methods_with_dispersion_agree": {"on_the_sign": true, "spread_eV": 0.1, "as_a_percent_of_r²SCAN+rVV10's": 13}, "r²SCAN+rVV10's_median_with_the_gas's_zero-point_energy_eV": -0.73, "by_cell": {"cell 1": {"energy_above_the_free_gas_eV": {"r²SCAN+rVV10": -0.79, "rev-vdW-DF2": -0.71, "PBE0-D3(BJ)": -0.69, "r²SCAN": -0.62}, "r²SCAN+rVV10": {"zero-point_energy_above_the_free_gas's_eV": 0.06, "gas's_wavenumbers_per_cm": [100, 140, 240, 950, 980, 2720], "gas's_bonds_Å": [0.992], "nearest_contacts_Å": "H···N 1.61, F···H 2.02, H···H 2.05, F···H 2.39, F···H 2.55, H···Si 2.58", "gas's_Bader_charge": -0.09, "from_its_centre_to_the_untouched_film's_nearest_atom_Å": 2.12, "film's_largest_move_Å": "H 0.31", "film's_strain_energy_eV": 0.12, "film's_bonds_changed": "none", "gas's_atoms_from_its_centre_Å": "F -0.01 0.05 -0.02; H 0.10 -0.88 0.33", "film's_atoms_within_4_Å_of_that_centre": "H 0.47 0.61 -1.90; H -0.72 2.25 0.59; N 0.16 -2.40 0.84; H 1.55 0.61 1.92; H -0.75 -2.47 1.30; H 2.33 1.63 -0.94; N 0.48 1.29 -2.67; H -2.46 -1.41 1.04; N -2.26 1.35 -1.59; N 2.99 -0.78 0.18; Si 2.65 -0.36 1.85; N -1.56 2.83 0.66; Si 0.24 -3.24 -0.70; N 1.66 -2.58 -1.49; Si 3.23 0.48 -1.00; H 2.44 2.28 0.78; N -1.17 -2.78 -1.67; Si -1.03 2.11 -2.55; H -3.18 0.60 1.35; Si -2.88 2.23 -0.23; N 2.76 -0.24 -2.54; Si 1.48 -3.02 1.80; Si 3.11 -2.35 -0.55; N 2.15 -1.79 2.76"}}, "cell 2": {"energy_above_the_free_gas_eV": {"r²SCAN+rVV10": -0.8, "rev-vdW-DF2": -0.72, "PBE0-D3(BJ)": -0.7, "r²SCAN": -0.63}, "r²SCAN+rVV10": {"zero-point_energy_above_the_free_gas's_eV": 0.04, "gas's_wavenumbers_per_cm": [120, 150, 330, 1140, 1160, 1880], "gas's_bonds_Å": [1.041], "nearest_contacts_Å": "H···N 1.45, F···H 1.82, H···H 1.91, F···H 1.95, F···H 2.23, H···Si 2.36", "gas's_Bader_charge": -0.13, "from_its_centre_to_the_untouched_film's_nearest_atom_Å": 1.92, "film's_largest_move_Å": "H 0.38", "film's_strain_energy_eV": 0.18, "film's_bonds_changed": "none", "gas's_atoms_from_its_centre_Å": "F -0.04 0.03 -0.01; H 0.78 -0.58 0.19", "film's_atoms_within_4_Å_of_that_centre": "H -0.86 1.05 -1.28; H 0.03 1.27 1.49; H -1.91 -0.82 0.87; N 1.73 -1.63 0.49; H 1.74 -2.12 -0.41; H 1.69 1.39 -1.77; N -1.11 1.81 -1.92; N -0.33 1.84 2.26; Si 0.58 -2.59 1.42; H 0.58 -1.01 -2.80; H -0.34 -3.01 0.34; N -0.28 -1.69 2.64; N 1.98 2.45 0.66; N -2.58 -1.51 1.20; Si 1.86 2.66 -1.04; N -3.42 0.80 -0.23; N -1.73 3.12 0.27; H -1.49 0.73 3.20; Si 3.43 -1.09 0.68; Si -0.89 3.36 -1.30; H -3.67 0.26 0.60; N 3.80 0.47 0.14; N -2.66 -0.14 -2.84; N 1.51 0.44 3.58; Si -1.15 3.28 1.85; H -2.40 -3.04 -0.84; Si -1.93 -2.31 2.61"}}, "cell 3": {"energy_above_the_free_gas_eV": {"r²SCAN+rVV10": -0.61, "rev-vdW-DF2": -0.52, "PBE0-D3(BJ)": -0.53, "r²SCAN": -0.44}, "r²SCAN+rVV10": {"zero-point_energy_above_the_free_gas's_eV": 0.06, "gas's_wavenumbers_per_cm": [90, 170, 250, 970, 1030, 2600], "gas's_bonds_Å": [0.999], "nearest_contacts_Å": "H···N 1.57, H···H 1.77, F···H 2.06, F···H 2.18, H···H 2.24, F···H 2.26", "gas's_Bader_charge": -0.09, "from_its_centre_to_the_untouched_film's_nearest_atom_Å": 2.0, "film's_largest_move_Å": "H 0.41", "film's_strain_energy_eV": 0.19, "film's_bonds_changed": "none", "gas's_atoms_from_its_centre_Å": "F 0.04 0.02 0.02; H -0.80 -0.39 -0.34", "film's_atoms_within_4_Å_of_that_centre": "H 1.30 1.43 -0.79; H 1.68 -1.42 0.11; H -0.73 2.08 0.54; H -2.25 0.58 -0.62; N -2.30 -0.42 -0.79; H -0.05 -1.45 -2.16; H -0.88 0.44 2.50; N -1.01 2.76 -0.17; N 1.68 2.38 -0.78; N -1.20 -2.21 1.92; Si -1.79 -0.70 2.61; H -0.98 0.74 -3.11; H 0.61 1.38 3.23; Si 2.28 -2.76 0.22; Si 0.39 3.59 -0.83; Si -3.56 -1.03 0.29; Si -2.86 -0.49 -2.43; N -3.32 -0.27 1.80; H 3.29 0.45 1.93; N -1.98 0.74 -3.31; Si 0.23 -2.97 2.61"}}, "cell 4": {"energy_above_the_free_gas_eV": {"r²SCAN+rVV10": -0.93, "rev-vdW-DF2": -0.89, "PBE0-D3(BJ)": -0.85, "r²SCAN": -0.78}, "r²SCAN+rVV10": {"zero-point_energy_above_the_free_gas's_eV": 0.05, "gas's_wavenumbers_per_cm": [70, 130, 240, 1000, 1020, 2510], "gas's_bonds_Å": [1.004], "nearest_contacts_Å": "H···N 1.58, F···H 2.04, F···H 2.18, H···Si 2.65, H···Si 2.74, H···Si 2.78", "gas's_Bader_charge": -0.1, "from_its_centre_to_the_untouched_film's_nearest_atom_Å": 2.15, "film's_largest_move_Å": "H 0.13", "film's_strain_energy_eV": 0.1, "film's_bonds_changed": "none", "gas's_atoms_from_its_centre_Å": "F 0.04 -0.01 0.03; H -0.76 0.14 -0.56", "film's_atoms_within_4_Å_of_that_centre": "H 1.69 0.89 -0.79; H 1.49 1.05 1.27; N -1.93 0.32 -1.61; H 0.30 0.73 2.76; N 2.16 1.73 -1.13; N 2.06 1.86 1.52; N -0.27 2.77 -1.82; Si -1.60 -0.85 -2.87; H -1.74 -0.89 2.79; H -1.47 -2.18 -2.27; N -2.58 -0.88 2.22; Si -1.78 2.03 -2.25; Si -3.52 -0.01 -0.82; N -3.42 1.22 0.36; Si 2.27 2.87 0.18; Si 1.38 2.51 -2.43; N -1.73 3.40 0.55; Si -3.30 0.70 1.99; N -0.27 -0.48 -3.93; Si -0.47 3.93 -0.50; N -3.66 -1.60 -0.04"}}, "cell 5": {"energy_above_the_free_gas_eV": {"r²SCAN+rVV10": -0.7, "rev-vdW-DF2": -0.65, "PBE0-D3(BJ)": -0.6, "r²SCAN": -0.54}, "r²SCAN+rVV10": {"zero-point_energy_above_the_free_gas's_eV": 0.07, "gas's_wavenumbers_per_cm": [80, 120, 210, 830, 890, 3020], "gas's_bonds_Å": [0.977], "nearest_contacts_Å": "H···N 1.70, F···H 2.06, F···H 2.51, H···Si 2.61, H···Si 2.66, H···H 2.70", "gas's_Bader_charge": -0.08, "from_its_centre_to_the_untouched_film's_nearest_atom_Å": 2.1, "film's_largest_move_Å": "H 0.19", "film's_strain_energy_eV": 0.1, "film's_bonds_changed": "none", "gas's_atoms_from_its_centre_Å": "F 0.02 0.00 0.05; H -0.34 0.00 -0.86", "film's_atoms_within_4_Å_of_that_centre": "H 2.05 -0.09 -0.22; H -0.06 0.18 2.54; N -1.10 -0.02 -2.38; N 2.90 0.48 -0.20; H -2.11 1.81 1.03; H -1.57 -2.37 -1.21; H -3.02 0.48 1.21; Si -2.21 -1.35 -2.07; N 0.59 0.57 3.24; Si 2.55 2.15 -0.24; N 1.62 2.42 -1.70; Si -1.59 1.70 -2.49; N -0.85 2.92 -1.63; N 1.73 2.80 1.17; N -1.85 2.80 1.07; N -1.67 -0.80 3.00; N 1.61 -0.10 -3.21; Si 0.10 -0.76 -3.53; H 3.01 -0.35 2.01; H 0.12 -2.17 -3.05; Si 1.19 2.22 2.84; Si -3.14 -0.62 2.18; N -3.61 -0.76 -1.20"}}}, "notes_on_the_results": {"doubts": ["The gas broke up or bonded to the film in 189 of the learned potential's 986 relaxations to a site, and in r²SCAN+rVV10's runs at 6 of 19 sites. Those runs are left out. Many starts force it into tight places, so that share isn't a likelihood. Such a reaction could hold it more tightly, or carry it through in another form."]}, "run_times": ["r²SCAN+rVV10 relaxation and vibrations of the free gas, in VASP (2 atoms): 341 s on 16 vCPUs (Intel Xeon).", "single points in r²SCAN+rVV10, then rev-vdW-DF2, then r²SCAN, then PBE0-D3(BJ), in VASP, 14 runs (2 to 134 atoms): 238 to 2,034 s each on 16 vCPUs (AMD EPYC, Intel Xeon).", "r²SCAN+rVV10 relaxation of the film alone, in VASP, 6 runs (132 atoms): 137 to 659 s each on 16 vCPUs (AMD EPYC, Intel Xeon).", "the search for sites and paths with the learned potential PET-MAD-S 1.6, 5 runs (134 atoms): 1,358 to 7,279 s each on 16 vCPUs (AMD EPYC, Intel Xeon).", "r²SCAN+rVV10 relaxation of the gas at a site, in VASP, 19 runs (134 atoms): 133 to 575 s each on 16 vCPUs (AMD EPYC, Intel Xeon).", "r²SCAN+rVV10 search for the saddle at a top, in VASP, 12 runs (134 atoms): 299 to 1,405 s each on 16 vCPUs (AMD EPYC, Intel Xeon).", "r²SCAN+rVV10 relaxations from both sides of the highest top, in VASP, 3 runs (134 atoms): 994 to 2,212 s each on 16 vCPUs (AMD EPYC, Intel Xeon).", "single points in r²SCAN+rVV10, in VASP, 8 runs (132 atoms): 211 to 404 s each on 16 vCPUs (AMD EPYC, Intel Xeon).", "r²SCAN+rVV10 vibrations of the gas in the held film, in VASP, 8 runs (134 atoms): 493 to 1,200 s each on 16 vCPUs (AMD EPYC, Intel Xeon)."]}